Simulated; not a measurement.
{"formula": "Ge2SeS", "space_group": "P2_1/m", "property": "point defect", "of": {"defect": "interstitial H"}, "method": {"name": "DD-RSH-CAM supercell at one k-point, with the atoms held where r²SCAN+rVV10 left them after a search in PBEsol, and corrected for its size", "program": "VASP 6.6.1, with our DFT code for the band gap and the permittivities, and pydefect 0.10.1 for the correction", "known_error": "Hydrogen's levels were 0.13 eV from measured ones on average in eight semiconductors."}, "notes": ["Charges from +1 to −1 were calculated, in a supercell of 48 atoms whose images lie 9.7 Å apart. There, at one mean-value k-point, away from Γ, VASP relaxed twelve defect structures with PBEsol, and then, with r²SCAN+rVV10, the best at each charge that the defect held. A relaxation stops, often at its first step in the second functional, once it is predicted to gain under 4 meV more in the first or 8 meV in the second, and that gain is counted. One that runs out of steps may have up to 50 meV left. The size correction (after Kumagai and Oba) uses a static permittivity of 17 to 22 by axis.", "Only its likeliest places were calculated, so a lower one may have been missed. Only the nearest neighbours are listed, so longer bonds may be left out.", "The remaining notes are on the crystal's structure and ground state.", "The gap in r²SCAN+rVV10 is typically 20 to 30% too narrow, by our tests."], "values": {"host_band_gap_eV": 1.5, "stable_charges": [1, -1], "transition_levels": [{"charges": "+1/-1", "above_valence_band_eV": 0.82, "below_conduction_band_eV": 0.68}]}, "structure": {"cell": {"a": 4.499, "b": 3.708, "c": 10.725, "beta": 90.54}, "sites": [["Ge", "2e", 0.1103, 0.25, 0.3669], ["Ge", "2e", 0.3631, 0.25, 0.8847], ["Se", "2e", 0.5082, 0.25, 0.6536], ["S", "2e", 0.9856, 0.25, 0.1462]], "relaxed_in": "r²SCAN+rVV10", "starting_structure": "an ordered model of a disordered alloy, made by putting other elements into a structure from the Materials Project or the Crystallography Open Database and relaxing it with the learned potential PET-OMat"}, "ground_state": {"method": "r²SCAN+rVV10", "program": "our DFT code", "energy_above_hull_meV_per_atom": 30, "magnetic_order": "none"}, "repeats": [{"of": "the study of a defect in DD-RSH-CAM", "report": ["Our DFT code repeated one DD-RSH-CAM run for each charge that counts, on the structure that was picked from VASP's runs, with its own PAW files. Counting from the valence-band top, it has (+1/−1) at 0.81 eV (0.82 eV). VASP's values are in brackets. The gap, the step from the supercell's k-point to the true valence-band top and the permittivity weren't repeated. Our DFT code's orbitals weren't examined, so VASP's runs decide which states count."], "run_times": {"this_calculation": ["Our DFT code, DD-RSH-CAM single point, 4 runs (1 k-point): from 2.8 min (49 atoms, charged cell) to 8.2 min (49 atoms, spin-polarised) on 16 vCPUs (AMD EPYC), summing to 18 min.", "pydefect, finite-size charge corrections, 2 runs: 2 to 3 s each on 4 vCPUs (AMD EPYC).", "Our DFT code, r²SCAN+rVV10 single point with band energies (8 atoms, 120 k-points, bands at 26 k-points): 14 s on 4 vCPUs (AMD EPYC).", "Together these used 4.7 vCPU-hours."]}}], "notes_on_the_results": {"notes": ["VASP then ran DD-RSH-CAM on three of the defect's structures and on the perfect cell, with the atoms held. Those are the states that were stable in r²SCAN or might become so, and the hybrid hasn't tested any other charge. The valence-band top is the perfect cell's highest level, moved by r²SCAN's step from its k-point to the true top, and the gap of 1.5 eV is DD-RSH-CAM's by our DFT code. DD-RSH-CAM's share of exact exchange falls from 100% at short range to 8% at long range, which is the inverse of the crystal's electronic permittivity, and is half way between at 0.4 Å.", "As the Fermi level rises through the gap, the defect's charge goes from +1 to −1. (+1/−1) lies 0.82 eV above the valence-band top and 0.68 eV below the conduction-band bottom. It takes more than one electron at once (negative U), and there the charge 0 lies 0.59 eV higher.", "Counting from the valence-band top, the study from r²SCAN+rVV10's energies, in HSE06's gap of 1.5 eV, has (+1/−1) at 0.74 eV. That puts (+1/−1) 0.80 eV below HSE06's conduction-band bottom.", "At a charge of +1, it has 1 S at 1.36 Å, and one Ge atom has moved 1.1 Å away from it. At a charge of −1, it has 2 Ge at 1.76 Å."]}, "run_times": {"this_property": ["Our DFT code, r²SCAN DFPT permittivity and Born charges with their ground state (8 atoms, 120 k-points, 360-point k-mesh for the density and further k-points of its own for the field's response): 80 s on 16 vCPUs (AMD EPYC).", "Our DFT code, RPA@r²SCAN dielectric matrix at one q-point with its ground state (8 atoms, 4 k-points, 746 empty bands, 150 eV screening cutoff): 14 s on 16 vCPUs (AMD EPYC).", "Our DFT code, DD-RSH-CAM single point (8 atoms, 96 k-points): 49 s on 16 vCPUs (AMD EPYC).", "Our DFT code, DD-RSH-CAM's screened stand-in single point with band energies (8 atoms, 96 k-points, bands at 4 k-points): 2.0 min on 16 vCPUs (AMD EPYC).", "Our DFT code, r²SCAN single point, 2 runs (8 atoms): 7 s (60 k-points) and 12 s (200 k-points) on 4 vCPUs (AMD EPYC).", "Our DFT code, r²SCAN single point with band energies, 3 runs (8 atoms): from 6 s (60 k-points, bands at 24 k-points) to 16 s (60 k-points, bands at 110 k-points) on 4 vCPUs (AMD EPYC), summing to 33 s.", "Our DFT code, HSE06 single point with band energies (8 atoms, 96 k-points, bands at 4 k-points): 1.8 min on 16 vCPUs (AMD EPYC).", "Our DFT code, r²SCAN DFPT Γ-point phonons, permittivity and Born charges with their ground state (8 atoms, 120 k-points, 360-point k-mesh for the density and further k-points of its own for the field's response): 2.0 min on 16 vCPUs (AMD EPYC).", "pydefect, finite-size charge corrections, 14 runs: 2 to 4 s each on 4 vCPUs, summing to 43 s.", "Its runs, timed or not, include those on the perfect crystal, and the semilocal search for the defect's structures."]}}